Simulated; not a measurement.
{"formula": "Ba3Sc2F12", "space_group": "P4/mbm", "property": "Seebeck coefficient against doping and temperature", "of": {"carriers": "electrons"}, "method": {"name": "Boltzmann equation at a constant relaxation time, on r²SCAN's bands with spin–orbit coupling", "program": "The DFT code and BoltzTraP2 26.3.1", "known_error": "In our only tests with gaps over 1 eV in r²SCAN, on three oxides and TiCoSb, whose gaps reach 2.2 eV, it fell short of all 14 measured coefficients, typically by a third. Our checks add no k-points between the lines that a note describes, so a value can occasionally be off by several times what they show, above all where many bands cross near an edge, as in a supercell."}, "notes": ["Each mass is that of one parabolic band with as many electrons and the same conductivity or Seebeck coefficient.", "The values without an axis are for grains of all orientations side by side.", "While one sign of carrier conducts, the coefficient depends on how the relaxation time changes with energy, and not on its length. The second set of values has scattering in proportion to the density of states, which in doped crystals missed measurements by more, nearly always falling short, and sometimes had the wrong sign.", "Doping only moves the Fermi level in the static crystal's bands, which is crude at 10²¹ per cm³. Phonon drag and polarons are left out, and whether the crystal can be so doped or so heated isn't calculated.", "The remaining notes are on the crystal's structure and ground state.", "The gap of a halide in r²SCAN is typically 25 to 35% too narrow, by our tests."], "caution": "Some of these results are doubtful; see the notes after them.", "values": {"net_doping_per_cm3": [1e+18, 1e+19, 1e+20, 1e+21], "seebeck_coefficient_microvolt_per_K": {"300 K": [-728, -530, -333, -145], "600 K": [-808, -610, -411, -215], "900 K": [-843, -644, -446, -247]}, "seebeck_coefficient_with_scattering_by_density_of_states_microvolt_per_K": {"300 K": [-669, -470, -273, -84], "600 K": [-760, -562, -363, -167], "900 K": [-807, -609, -410, -212]}, "seebeck_coefficient_by_axis_microvolt_per_K": {"a": {"300 K": [-720, -521, -324, -135], "600 K": [-804, -606, -408, -212], "900 K": [-840, -642, -443, -245]}, "c": {"300 K": [-741, -543, -346, -158], "600 K": [-813, -614, -416, -219], "900 K": [-846, -647, -449, -250]}}, "conductivity_over_relaxation_time_1e18_per_ohm_m_s": {"300 K": [0.002, 0.02, 0.19, 1.5], "600 K": [0.00088, 0.0088, 0.087, 0.78], "900 K": [0.00054, 0.0054, 0.053, 0.5]}, "conductivity_over_relaxation_time_by_axis_1e18_per_ohm_m_s": {"a": {"300 K": [0.0018, 0.018, 0.17, 1.3], "600 K": [0.00074, 0.0074, 0.073, 0.65], "900 K": [0.00045, 0.0045, 0.044, 0.41]}, "c": {"300 K": [0.0024, 0.024, 0.24, 2.0], "600 K": [0.0012, 0.012, 0.11, 1.0], "900 K": [0.00072, 0.0072, 0.072, 0.67]}}, "fermi_level_above_the_conduction_band_bottom_eV": {"300 K": [-0.17, -0.11, -0.05, 0.02], "600 K": [-0.4, -0.29, -0.17, -0.04], "900 K": [-0.66, -0.48, -0.3, -0.12]}, "conductivity_mass_in_electron_masses": {"300 K": [14, 14, 15, 18], "600 K": [32, 32, 32, 36], "900 K": [52, 52, 53, 57]}, "seebeck_mass_in_electron_masses": {"300 K": [6.2, 6.2, 6.1, 5.8], "600 K": [5.7, 5.7, 5.7, 5.5], "900 K": [5.0, 5.0, 5.0, 4.8]}, "highest_power_factor_over_relaxation_time_1e10_W_per_m_K2_s": {"300 K": 3.5, "600 K": 3.6, "900 K": 3.0}, "doping_at_that_power_factor_per_cm3": {"300 K": 6e+20, "600 K": 1e+21, "900 K": 1e+21}, "seebeck_coefficient_at_that_power_factor_microvolt_per_K": {"300 K": -190, "600 K": -215, "900 K": -247}, "gap_of_these_bands_eV": 6.84}, "structure": {"cell": {"a": 9.49, "c": 5.575}, "sites": [["Ba", "2a", 0, 0, 0], ["Ba", "4h", 0.1792, 0.6792, 0.5], ["Sc", "4g", 0.3681, 0.8681, 0], ["F", "4f", 0, 0.5, 0.2177], ["F", "4g", 0.2124, 0.7124, 0], ["F", "16l", 0.0567, 0.2298, 0.2527]], "relaxed_in": "r²SCAN", "starting_structure": "a calculated one from the Materials Cloud three-dimensional crystals database, as copied in the data set Massive Atomic Diversity"}, "ground_state": {"method": "r²SCAN", "program": "dft", "energy_above_hull_meV_per_atom": 0, "magnetic_order": "none"}, "notes_on_the_results": {"notes": ["The electrons are so heavy that they may hop rather than move in bands, which the calculation assumes.", "The bands have a gap of 6.84 eV, against a gap of 6.85 eV without spin–orbit coupling.", "Within 0.3 eV of their bottom, the conduction bands have minima at Γ (one valley), at X (2 valleys, 0.05 eV higher), at Γ (one valley, 0.10 eV higher), at X (one valley, 0.12 eV higher) and further off at other points. Valleys with a barrier of under 15 meV between them count as one. Where two bands cross, the interpolation can make the crossing look like a valley.", "The sums count the calculated bands' states within 1.2 eV of the band edges, with BoltzTraP2's limit on the Fermi function's argument (fd._FD_XMAX) set to 60. For the second set, our script finds the mean squared velocity at each energy in bins of 0.005 meV, on up to eight randomly shifted k-meshes.", "BoltzTraP2 interpolated the bands from 101 k-points that symmetry leaves distinct, and misses further points near the edges by about 1 meV. The crystal's lattice planes lie up to 9.5 Å apart, so each k-point near a band edge was put on a line of 12 across the zone, at right angles to those planes. As a check, the sums were repeated with lines of half as many, with other random shifts. That changes the given tables of Seebeck coefficients and conductivities by 4% or less, with a coefficient's size taken as at least 86 μV/K and at most 500.", "The highest power factor is sought among the dopings of 10¹⁷ to 10²¹ per cm³ that give the coefficient the carriers' own sign, and leave the Fermi level within 0.5 eV of the gap. At 600 and 900 K it is still rising at one of those limits."]}, "run_times": {"this_property": ["r²SCAN+SOC single point with band energies, 2 runs (34 atoms, 16 k-points): 29 s (bands at 15 k-points) and 37 s (bands at 32 k-points) on 16 vCPUs (AMD EPYC).", "r²SCAN+SOC single point with band energies (34 atoms, 16 k-points, bands at 84 k-points): 3.4 min on 16 vCPUs (Intel Xeon).", "BoltzTraP2, band interpolation and Boltzmann transport, 2 runs (34 atoms, 42 bands): 41 s (47 irreducible k-points) and 42 s (101 irreducible k-points) on 4 vCPUs (AMD EPYC).", "BoltzTraP2, band interpolation and search for valleys (34 atoms, 42 bands, 23 irreducible k-points): 2 s on 4 vCPUs (AMD EPYC).", "Together these used 78 vCPU-minutes."]}}